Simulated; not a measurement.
{"formula": "ZrS2", "space_group": "P-3m1", "property": "an error bar on a formation energy", "method": {"name": "BEEF-vdW's ensemble, starting from the crystal as relaxed in r²SCAN+rVV10", "program": "VASP 6.6.1", "settings": {"compare": "elements"}, "run_in": "BEEF-vdW", "as_run": ["Energies in BEEF-vdW, by VASP. Each spread is one standard deviation over its ensemble of functionals, with the structures and densities held.", "The crystal was relaxed again in BEEF-vdW, without spin, as its ground state had no moments, and its volume grew by 8.5%."], "by_quantity": ["formation energy: BEEF-vdW, with its ensemble's spread"], "in_general": "The crystal, its elements and competing phases are relaxed in BEEF-vdW, which has an ensemble of variants (Wellendorff et al., 2012). All variants are GGAs with the same dispersion, so their spread misses shared errors. Of our 124 nonmagnetic compounds, 65% had a measured enthalpy within one spread. BEEF-vdW's formation enthalpies averaged 0.18 eV per atom too shallow for insulators, 0.12 for carbides, nitrides and borides, and about right for intermetallics. VASP gives the energies, their parts, forces and stresses, and ASE makes the ensemble's members from the parts. Our own scripts step the structures to their minima, take differences between phases, and work out the members' spread and shares."}, "notes": ["Energies in BEEF-vdW, by VASP. Each spread is one standard deviation over its ensemble of functionals, with the structures and densities held.", "It wasn't set against any competing phase."], "caution": "Some of these results are doubtful; see the notes after them.", "structure": {"cell": {"a": 3.674, "c": 5.86}, "sites": [["Zr", "1a", 0, 0, 0], ["S", "2d", "1/3", "2/3", 0.2462]], "relaxed_in": "r²SCAN+rVV10", "starting_structure": "a calculated one from the Materials Project"}, "values": {"formation_energy_in_BEEF-vdW_in_eV_per_atom": "-1.576 (relaxed again to a c axis 7% longer than its ground state's)", "spread_of_the_formation_energy_over_BEEF-vdW's_ensemble_in_eV_per_atom": "0.134 (relaxed again to a c axis 7% longer than its ground state's)"}, "notes_on_the_results": {"notes": ["The crystal was relaxed again in BEEF-vdW, without spin, as its ground state had no moments, and its volume grew by 8.5%.", "Formation energy: −1.576 eV per atom, with a spread of 0.134, from hcp Zr (space group P6_3/mmc) and orthorhombic S₈ (space group Fddd).", "In BEEF-vdW the crystal relaxed again to a c axis 7% longer than its ground state's. So a difference from a value for the ground state's structure may be partly the structure's."], "on_the_method": {"uncertainty_of_the_calculation": {"formation energy": "0.13 eV per atom"}}}, "run_times": {"this_calculation": ["VASP, BEEF-vdW single point (3 atoms, 100 k-points, light settings): 16 s on 16 vCPUs (AMD EPYC).", "The learned potential PET-OMat, finite-difference Hessian to precondition DFT's relaxation, 3 runs (3 atoms): 8 to 10 s each on 4 vCPUs (AMD EPYC), summing to 28 s.", "VASP, BEEF-vdW relaxation, 3 runs (3 atoms): from 37 s (75 k-points, 3 steps) to 64 s (320 k-points, 3 steps) on 16 vCPUs, summing to 2.7 min.", "VASP, BEEF-vdW single point with its error ensemble, 2 runs: 23 s (3 atoms, 320 k-points) and 27 s (2 atoms, 3,179 k-points) on 16 vCPUs (AMD EPYC).", "VASP, BEEF-vdW single point with its error ensemble (32 atoms, 32 k-points): 2.8 min on 32 vCPUs (AMD EPYC).", "Together these used 2.5 vCPU-hours."]}}